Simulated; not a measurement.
{"formula": "Ba2PbPuO6", "space_group": "Fm-3m", "property": "effective masses", "method": {"name": "r²SCAN without spin–orbit coupling or phonons, as the bare bands' conductivity masses, averaged over each edge's carriers at 300 K", "program": "The DFT code and BoltzTraP2 26.3.1"}, "notes": ["The distance to the next band is the least at one k-point, among the states within 0.1 eV of the edge.", "The masses are averaged over magnetic domains.", "The moments are held in their order, which a real crystal may have lost at 300 K. Another order, even of nearly the same energy, can halve or double a heavy mass.", "Values are capped at 50 mₑ. A heavier mass is only rough, and the interpolation's noise can make it far too light.", "In reality an actinide's 5f bands are much changed by spin–orbit coupling and by correlation, which are left out, so the figures for any edge that is made of them are only a rough guide.", "The remaining notes are on the crystal's structure and ground state.", "A partly filled 5f shell has several states in r²SCAN, and a calculation can end in one that is up to 0.1 eV per atom above the lowest, with another gap and another ranking of the magnetic orders.", "r²SCAN puts the filled 5f levels of plutonium too high and the empty ones too low, so the real gap may be much wider than r²SCAN's, as it was by 1.5 to 2 eV in our tests of three dioxides.", "r²SCAN can choose the wrong magnetic order, or give one to a crystal that really has none."], "caution": "Some of these results are doubtful; see the notes after them.", "structure": {"cell": {"a": 8.685}, "sites": [["Ba", "8c", 0.25, 0.25, 0.25], ["Pb", "4a", 0, 0, 0], ["Pu", "4b", 0.5, 0.5, 0.5], ["O", "24e", 0.2482, 0, 0]], "relaxed_in": "r²SCAN", "starting_structure": "a calculated one from the Open Quantum Materials Database"}, "values": {"electron_mass_mₑ": 1.9, "electron_density_of_states_mass_mₑ": 3.6, "effective_density_of_conduction_states_at_300_K_per_cm3": 1.7e+20, "distance_to_the_next_conduction_band_of_its_spin_eV": 0.33, "hole_mass_mₑ": "over 50", "hole_density_of_states_mass_mₑ": 30, "effective_density_of_valence_states_at_300_K_per_cm3": 4.1e+21, "distance_to_the_next_valence_band_of_its_spin_eV": 0.0}, "ground_state": {"method": "r²SCAN", "program": "dft", "energy_above_hull_meV_per_atom": 70, "magnetic_order": "antiferromagnetic"}, "notes_on_the_results": {"notes": ["Holes: 98 mₑ in all directions. Their density-of-states mass, with all bands and valleys, is 30.1 mₑ. At the edge's own wavevector, the next band of its spin lies 0.14 eV lower. Among the states within 0.1 eV of the edge, that vertical distance falls to zero.", "HSE06 puts a band edge in another valley, so the masses may differ from these.", "The gap of these bands, 0.59 eV, is well under HSE06's, 2.78, so their edges may be other states than the real ones, or have other shapes.", "The magnetic cell is twice as large as the crystal's primitive cell. That folds the bands, so the next band can be the same one, brought from another wavevector.", "The interpolation failed our checks on a uniform k-mesh of 196 points, so these masses are from one of 500, with any finer points near the band edges.", "The remaining notes are on the crystal's structure and ground state.", "Another structure of this formula, one built by analogy with a form of Ba₂PbCeO₆, in space group R-3, lies 35 meV per atom below the crystal.", "The ground state's moments on plutonium are the spins alone, without the orbital moments that spin–orbit coupling brings. The real moments on plutonium, and their order, may be quite different, or they may vanish.", "In its magnetic order, a distortion strains the crystal by up to 0.2%, which is averaged out in the structure that is given."], "on_the_method": {"known_error": "We have no test on magnets or on bands as narrow as its holes', whose masses depend strongly on the functional, and whose real carriers often hop as small polarons."}}, "run_times": {"this_property": ["r²SCAN single point with band energies, 13 runs (20 atoms, 108 k-points, spin-polarised): from 28 s (bands at 1 k-point) to 3.2 min (bands at 420 k-points) on 16 vCPUs, summing to 18 min.", "BoltzTraP2, band interpolation and Boltzmann transport, 2 runs (20 atoms, 12 bands): 9 s (184 irreducible k-points) and 67 s (836 irreducible k-points) on 4 vCPUs (AMD EPYC).", "Together these used 4.8 vCPU-hours."]}}